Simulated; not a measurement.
{"formula": "Mg2Ir5ZnP2", "space_group": "P4/mbm", "property": "optical response and colour of a metal", "method": {"name": "r²SCAN", "program": "dft", "known_error": "In our tests on 21 metals, its reflectance near 633 nm missed the measured one by 4 percentage points in the median, but by 19 to 28 in copper, TiN and AuAl₂, and in an earlier test by 38 in VN."}, "notes": ["The spectrum is that of independent particles, without local fields or spin–orbit coupling. The free electrons' damping isn't calculated, but taken as 0.1 eV. The transitions between bands are smeared by 0.1 eV, and their lifetimes, which would smooth peaks and dips, are left out.", "The lowest plasmon is taken as the first energy at which ε₁ rises through zero with an ε₂ under 2, or under 5 if that zero is sharp. The strongest peak of energy loss can lie far higher. Over 8 eV ε₁ often grazes zero, so the plasmon can be many eV wide, and another zero could have counted. Its energy hasn't been tested against measurement."], "structure": {"cell": {"a": 9.296, "c": 3.346}, "sites": [["Mg", "4g", 0.1716, 0.6716, 0], ["Ir", "2c", 0, 0.5, 0.5], ["Ir", "8j", 0.0727, 0.2079, 0.5], ["Zn", "2a", 0, 0, 0], ["P", "4g", 0.3692, 0.8692, 0]], "relaxed_in": "r²SCAN", "starting_structure": "a calculated one from the Alexandria database"}, "values": {"unscreened_plasma_energy_of_free_electrons_eV": 4.05, "least_unscreened_plasma_energy_over_polarisations_eV": 2.86, "polarisation_of_plasmon_and_onset": "along c", "lowest_plasmon_eV": 20.58, "interband_onset_eV": null, "reflectance_percent": {"450 nm": 50, "550 nm": 56, "633 nm": 57, "650 nm": 57}, "permittivity_at_633_nm": {"ε1": -0.96, "ε2": 15}, "interband_ε2": {"0.5 eV": 94, "0.75 eV": 49, "1 eV": 27, "1.25 eV": 27, "1.5 eV": 19, "2 eV": 15, "3 eV": 11, "5 eV": 8.3}, "plasmonic_quality_−ε1/ε2_at_633_nm": 0.06, "colour_CIELAB": {"L*": 79, "a*": -1, "b*": 5, "C*": 5}, "sunlight_absorbed_by_an_opaque_piece_percent": 42, "daylight_through_a_10_nm_film_percent": 26, "width_of_hyperbolic_range_eV": 0.0, "absorption_of_a_small_sphere_in_water_um2_per_um3": {"400 to 700 nm": 17, "700 to 1350 nm": 5.5}, "mean_interband_ε2_from_800_to_2500_nm": 38}, "ground_state": {"method": "r²SCAN", "program": "dft", "energy_above_hull_meV_per_atom": 10, "magnetic_order": "none"}, "notes_on_the_results": {"notes": ["A reflectance is a flat surface's at normal incidence, and the colour is that of its mirror reflection in daylight. They and ε are means over polarisations. The film is free-standing, and the sunlight is AM1.5G. The sphere is far smaller than the wavelength, and a value for a range is a mean over photon energy.", "The crystal is so anisotropic that the film is calculated from the whole tensor of ε, and not from its mean. The film's value is the daylight that passes through flat grains which are much wider than the wavelength, averaged over all their orientations, for unpolarised light that falls face on. A single crystal 10 nm thick would pass 23 to 29%, depending on its orientation. A film whose grains are far smaller than its thickness would pass 27%, by Bruggeman's effective medium. We haven't tested either model of the grains against a measured film, and grains of a size between them can give a value outside both.", "The free electrons' plasma energy is 4.05 eV (2.9 across c and 5.7 along c). The plasmon is given for light polarised along c, where the crystal conducts best. That polarisation's ε₁ first rises through zero at 3.30 eV, but with an ε₂ of 5.5 that is too damped to count as a plasmon. The lowest zero that is sharp, or has little loss, is the plasmon at 20.58 eV.", "Up to 8 eV, the mean ε₂ of the transitions between bands has a local peak of 8.0 at 7.1 eV. For light polarised along c, the ε₂ of the transitions between bands is already over 1 at 0.3 eV, the lowest energy that is looked at, so no onset is given. A clear window, in which it stays under 1 just above the plasmon, is looked for only where the plasmon lies under 5 eV.", "At 633 nm, by axis, ε is 8.7 + 16i across c and −20 + 12i along c. Depending on the polarisation, it reflects 45% across c and 81% along c, a contrast of 36 points.", "Between 0.5 and 5 eV, a small sphere of it in water absorbs with its most prominent peak at 3.08 eV, where its cross-section for each volume is 32 μm² per μm³ and ε is −2.4 + 5.7i for the polarisation that absorbs most. By 5 eV that cross-section has risen further, to 49. The sphere's plasmon needs ε₁ near −3.5 and a small ε₂.", "From 1.22 eV to 3.29 eV, ε₁ is negative for one polarisation and positive for another, and that is the widest of several such stretches. But to count as hyperbolic it has to be larger in size than ε₂ in both, and no such range is 0.05 eV wide. Within that stretch it comes nearest at 1.84 eV, where ε is 8.7 + 15i across c and −25 + 16i along c."]}, "run_times": {"this_property": ["r²SCAN single point with independent-particle optics (20 atoms, 224 k-points, 112-point k-mesh for the optics, 270 bands, k·p interpolation between the k-points): 4.8 min on 4 vCPUs (Intel Xeon)."]}}